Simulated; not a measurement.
{"formula": "VFe14Co", "space_group": "Cmmm", "property": "relaxed structure and formation energy", "method": {"name": "r²SCAN", "program": "dft", "known_error": "On magnetic metals in our tests, it missed measured formation enthalpies by 0.08 eV per atom and volumes by 2% on average. Its competing phases and elements may have used any of our builds. Put on one zero, their energies agreed within 0.13 meV per atom in nine of ten, but about one magnetic run in fifty ended in another state."}, "notes": ["A learned potential took the relaxation's first steps, and DFT finished it. No distortion of lower symmetry was looked for, except any that an order of spins or orbitals brings, so the crystal may be unstable against one.", "The hull is built from a list of measured and predicted phases of these elements, in the same method. Most of those were relaxed by a learned potential and then loosely by DFT, which in a few left the potential's cell as it was.", "In our tests the cohesive energies of 22 transition metals missed by 0.4 eV per atom on average, and a compound carries its elements' errors in proportion.", "The states at the Fermi level are averaged over about 0.1 eV.", "A label such as Fe1 counts that element's sites, in the structure's order.", "The formation energy is relative to bcc V, ferromagnetic bcc Fe and ferromagnetic fcc Co (lower in r²SCAN than its usual form).", "Our list of phases has no other structure of this formula, so none was compared.", "r²SCAN puts the magnetic metals Cr, Fe and Co too low in energy beside many of their compounds, so one that has been made can seem unstable, most of all where that element is among its competing phases. In our tests, the formation energies of CoSb, Co₂P, Zr₂Co, HfCo₂, FeGe, FeSi and Cr₃Si lay about 0.1 to 0.2 eV per atom above measured ones, but those of Pt's alloys with Cr or Fe (CrPt₃, FePt, FePt₃ and Fe₃Pt) lay about as far below.", "r²SCAN can give a metal moments that are too large, or that the real one lacks, and can choose the wrong order."], "values": {"formation_energy_eV_per_atom": -0.064, "energy_above_hull_meV_per_atom": 10, "cohesive_energy_eV_per_atom": 4.73, "band_gap_eV": 0.0, "states_at_fermi_level_per_eV_per_atom": 0.55, "unenhanced_sommerfeld_coefficient_mJ_per_K2_per_mol_of_atoms": 1.3, "density_g_per_cm3": 7.92, "volume_Å3_per_atom": 11.69, "magnetic_order": "ferrimagnetic", "kind_of_order_is_decided_in_this_method": true, "net_moment_μB_per_formula_unit": 35.28, "dimensions_of_bonding": 3, "is_polar": false, "nearest_neighbours_Å": {"Fe–Co": 2.46, "Fe–Fe": 2.46, "V–Fe": 2.48}, "neighbours": {"V": "12 Fe (8 at 2.48 and 4 at 2.87 Å) and 2 Co at 2.86 Å", "Fe1, Fe2 and Fe4": "14 Fe (8 at 2.46 to 2.49 and 6 at 2.85 to 2.86 Å)", "Fe3": "2 V at 2.48 Å, 2 Co at 2.48 Å and 10 Fe (4 at 2.48 and 6 at 2.86 Å)", "Fe5": "12 Fe (8 at 2.46 to 2.49 and 4 at 2.85 to 2.86 Å), 1 V at 2.87 Å and 1 Co at 2.87 Å", "Fe6": "1 Co at 2.46 Å, 12 Fe (6 at 2.46 to 2.49 and 6 at 2.82 to 2.90 Å) and 1 V at 2.48 Å", "Co": "12 Fe (4 at 2.46, 4 at 2.48 and 4 at 2.87 Å) and 2 V at 2.86 Å"}, "lowest_mixture_of_other_formulas": [{"formula": "VFe7", "space_group": "I4/mmm", "share_of_atoms": 0.5, "formation_energy_eV_per_atom": -0.08, "structure_is_from": "our own calculations"}, {"formula": "Fe4Co", "space_group": "I4/mmm", "share_of_atoms": 0.312, "formation_energy_eV_per_atom": -0.109, "structure_is_from": "Alexandria"}, {"formula": "Fe", "share_of_atoms": 0.188}], "energy_above_that_mixture_meV_per_atom": 10}, "structure": {"cell": {"a": 5.719, "b": 8.1, "c": 8.073}, "sites": [["V", "2a", 0, 0, 0], ["Fe", "2c", 0.5, 0, 0.5], ["Fe", "2d", 0, 0, 0.5], ["Fe", "4e", 0.25, 0.25, 0], ["Fe", "4f", 0.25, 0.25, 0.5], ["Fe", "8n", 0, 0.2497, 0.2515], ["Fe", "8o", 0.2534, 0, 0.2498], ["Co", "2b", 0.5, 0, 0]], "relaxed_in": "r²SCAN", "before_relaxation": {"source": "a calculated one from the Alexandria database", "space_group": "Cmmm", "cell": {"a": 5.688, "b": 8.057, "c": 8.057}, "sites": [["V", "2a", 0, 0, 0], ["Fe", "2c", 0.5, 0, 0.5], ["Fe", "2d", 0, 0, 0.5], ["Fe", "4e", 0.25, 0.25, 0], ["Fe", "4f", 0.25, 0.25, 0.5], ["Fe", "8n", 0, 0.2501, 0.2507], ["Fe", "8o", 0.251, 0, 0.2495], ["Co", "2b", 0.5, 0, 0]]}}, "notes_on_the_results": {"notes": ["The relaxed crystal is itself among the listed phases, one from Alexandria."]}, "run_times": {"relaxation_and_ground_state": ["The learned potential PET-OMat, first guess at the structure, which DFT may not use (16 atoms): 10 s on 4 vCPUs (AMD EPYC).", "r²SCAN single point (16 atoms, 48 k-points, spin-polarised): 62 s on 4 vCPUs (Intel Xeon).", "r²SCAN relaxation, 2 runs (16 atoms, 240 k-points, spin-polarised): 26 s (6 steps) and 71 s (7 steps) on 16 vCPUs (AMD EPYC).", "r²SCAN single point (16 atoms, 180 k-points, light settings): 17 s on 4 vCPUs (Intel Xeon).", "r²SCAN single point, 90 runs (16 atoms, spin-polarised): from 7 s (180 k-points, light settings) to 3.6 min (968 k-points) on 16 vCPUs, summing to 42 min.", "r²SCAN single point with band energies (16 atoms, 1,152 k-points, bands at 193 k-points, spin-polarised): 62 s on 16 vCPUs (AMD EPYC).", "Together these used 12 vCPU-hours."]}}